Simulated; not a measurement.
{"formula": "K3Ta2AsSe11", "space_group": "Cc", "property": "the band gap in LAK, TASK, mTASK or HLE17, semilocal stand-ins for a hybrid", "method": {"name": "a meta-GGA made for gaps, starting from the crystal as relaxed in r²SCAN+rVV10", "program": "VASP 6.6.1", "settings": {"functional": "mTASK"}, "run_in": "mTASK", "in_general": "Each meta-GGA is self-consistent on the ground state's structure and magnetic order, without spin–orbit coupling. Against measured gaps, our mean signed errors for s–p semiconductors and for insulators over 4.5 eV were: TASK +0.1 and −0.5 eV, mTASK +0.4 and +0.5, LAK −0.2 and −2.4, HLE17 −0.3 and −1.7, and r²SCAN −0.6 and −2.5. All were low for oxides with empty d shells, and TASK averaged −0.7 in oxides and fluorides. VASP gives the levels, and our own scripts find the band edges. Any check in GPAW calls Libxc through a wrapper of our own for LAK and HLE17, and makes some of its PAW files afresh."}, "values": {"band_gap_in_mTASK_in_eV": 1.96, "excess_of_the_least_direct_gap_over_the_band_gap_in_mTASK_in_eV": 0.04}, "structure": {"cell": {"a": 14.902, "b": 12.882, "c": 9.946, "beta": 100.61}, "sites": [["K", "4a", 0, 0.0674, 0], ["K", "4a", 0.1174, 0.417, 0.7547], ["K", "4a", 0.2431, 0.0751, 0.6626], ["Ta", "4a", 0.1988, 0.2286, 0.2728], ["Ta", "4a", 0.3832, 0.2921, 0.0878], ["As", "4a", 0.4604, 0.1495, 0.8173], ["Se", "4a", 0.0372, 0.1703, 0.6742], ["Se", "4a", 0.087, 0.3117, 0.0724], ["Se", "4a", 0.1174, 0.3497, 0.4268], ["Se", "4a", 0.1271, 0.076, 0.3299], ["Se", "4a", 0.2031, 0.2019, 0.0127], ["Se", "4a", 0.2986, 0.4656, 0.0264], ["Se", "4a", 0.3078, 0.4062, 0.2521], ["Se", "4a", 0.332, 0.248, 0.4838], ["Se", "4a", 0.3683, 0.1554, 0.2945], ["Se", "4a", 0.3915, 0.3159, 0.8284], ["Se", "4a", 0.395, 0.0922, 0.0123]], "relaxed_in": "r²SCAN+rVV10", "starting_structure": "a measured one from the Crystallography Open Database"}, "notes_on_the_results": {"notes": ["Band gap in mTASK, by VASP, on the structure that r²SCAN+rVV10 gave: 1.96 eV, indirect, from a point near k = (0.4, 0, 0.38) to a point near k = (0.8, 0, −0.58). At their nearest, the two edges' k-points lie 0.18 Å⁻¹ apart. The least direct gap is 2.00 eV, at a point near k = (0.64, 0.06, 0.4). Here k is in the reciprocal axes of the conventional cell.", "Band gap in r²SCAN+rVV10 itself, by our DFT code in the ground state: 1.45 eV, indirect, from a point near k = (0, 0.65, 0) to a point near k = (0.85, 0, −0.58)."]}, "run_times": {"this_calculation": ["VASP, mTASK ground state and band-edge search (34 atoms, 12 k-points): 44 min on 16 vCPUs (Intel Xeon)."]}}